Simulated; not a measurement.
{"fragment": "CH", "formula": "CH", "covered_by": "Si*, 20 in the cell, or 12.6 a nm²", "face": "MnP-type RhSi(011)", "about": "Part of a network of reactions for the thermal atomic layer deposition of RhSi on itself. The slab was cut from the crystal at rev-vdW-DF2's lattice (a = 5.570, b = 3.107, c = 6.393 Å), and is 7.0 Å thick, with its lowest 50% of atoms held and Si outermost. In rev-vdW-DF2 it had the lowest surface energy of 38 endings of 9 low-index faces that aren't polar, each in its smallest cell, at chemical potentials midway between those of the film's equilibria with its two neighbouring solids. In rev-vdW-DF2's tests of this slab with Cl, CO and an adatom, a finer k-mesh than the energies' moved an energy of adsorption by up to 0.02 eV (1.2%), and more held layers by 0.05 eV (3.8%), where the percentages are of those energies' mean size. The film is taken to be this form of the crystal, though it may grow in another, or be amorphous.", "method": "Plane-wave PAW DFT in our DFT code. rev-vdW-DF2 made the structures and vibrations, from starts that learned potentials proposed, and r²SCAN+rVV10, optB88-vdW and RPBE are single points on those structures. optB88-vdW is close kin to rev-vdW-DF2, so their agreement shows little. RPBE has no dispersion, so it binds large fragments too weakly, to the slab and to each other. A star marks what is adsorbed. Energies are electronic, with no zero-point energy unless they say so. PET-MAD ran with D3 dispersion. The slab is Rh48Si48, with its lowest 48 atoms held, in a cell of 1.58 nm² by 22.5 Å, with a dipole correction. Its k-mesh is 2×2 shifted for structures and 2×2 shifted for energies, which are extrapolated from a Gaussian smearing of 0.2 eV. Each energy had a search for lower electronic states. rev-vdW-DF2's also tested for a magnet, and the other methods have spin only where it found one. In a bond or a structure the slab's atoms are marked (s) and the layer's (l), and z is from the slab's highest atom under the layer alone. Atoms count as bonded within 1.22 times the sum of their covalent radii plus 0.1 Å, and hollows of different stacking aren't told apart. Wavenumbers are with the slab held still, so by the reduced mass the stretch of a bond to one of its atoms is too low, by up to about half where that atom is much the lighter. The layer is held still too, so the stretch of a heavy atom's bond to one of its light atoms can be several times too low. The layer serves as the surface. Its atoms stay near their places in the lowest arrangement found in which all touch the slab, and none of the slab's moves by over about 1.8 Å. Each energy is taken against that layer alone. Whatever the equation names is added to the whole layer. Whether such a layer would form, or last at a process's temperature, isn't tested here.", "the_layer_alone_in_rev-vdW-DF2": {"copies_by_their_bonds": {"Si to 2 Rh and 1 Si": 8, "Si to 1 Rh and 1 Si": 7, "Si to 1 Si": 3, "Si to 2 Rh": 1, "Si to 1 Rh and 2 Si": 1}, "contacts_of_bonding_length_between_copies": {"Si–Si": 27}}, "known_errors": ["Against 9 binding energies of H, O and small molecules on Ru, Rh and Ir, derived from measurements, the mean absolute error was 0.33 eV (29% of the mean size) in rev-vdW-DF2, 0.49 (43%) in r²SCAN+rVV10, 0.33 (29%) in optB88-vdW and 0.29 (25%) in RPBE. In rev-vdW-DF2, all of them were too strong. RPBE's error is mostly that of NH₃ and two alkanes, which it binds too weakly or not at all. In rev-vdW-DF2, 7 differences between them of over 0.2 eV (0.61 on average) were 25% off, and 100% had the right sign. So rev-vdW-DF2 missed our pass mark (0.2 eV and 25%, with differences under 50% off and 85% right in sign). Trends between faces are barely tested. No measured case had a halogen, a precursor or a large ligand, or was on Mo or a compound.", "That check is of clean faces. Among spectators only two values were checked, water's binding among O on Ru and CO's barrier to burning among O on Rh (with 0.44 of a layer, against the measured 0.5), and the mean absolute error was 0.18 eV (20% of the mean size) in rev-vdW-DF2, 0.33 (37%) in r²SCAN+rVV10, 0.18 (21%) in optB88-vdW and 0.27 (30%) in RPBE. These are too few for a pass.", "A lower arrangement may exist. A fragment that is no step's reactant has seldom had such a start.", "Of 161 random states and tops on covered faces, a search twice as long from another seed found one lower by over 0.1 eV for 29 (18%), by 1.12 eV at most, and only a higher one for 25. It found one for 1 of the 2 that had none.", "In 14 random cases with no spin in the narrower cells, VASP's r²SCAN+rVV10 gave the saddles' heights over their two ends within 0.008 eV of this program's on average (1.0% of their mean size), and 0.04 eV at worst."], "search": "The learned potential PET-MAD relaxed 32 starts, and then 16 changes to the lowest. Another learned potential relaxed the lowest again, with more starts. DFT relaxed 2 of the proposed structures.", "reaction": "CH4(g) → CH* + 1.5 H2(g)", "its_energy_eV": {"covered": {"rev-vdW-DF2": 0.12, "r²SCAN+rVV10": 0.02, "optB88-vdW": 0.1, "RPBE": 0.56, "range": "0.54 eV, 270% of their mean size (0.10 eV without RPBE)", "signs": "too near zero to tell"}, "clean": {"rev-vdW-DF2": 1.97, "r²SCAN+rVV10": 2.06, "optB88-vdW": 2.03, "RPBE": 2.29}}, "rise_from_the_clean_face_eV": {"rev-vdW-DF2": -1.85, "r²SCAN+rVV10": -2.04, "optB88-vdW": -1.93, "RPBE": -1.73, "range": "0.31 eV, 16% of their mean size (0.19 eV without RPBE)", "signs": "agree"}, "in_rev-vdW-DF2": {"bonded": "C to 3 Si", "bonded_on_the_clean_face": "C to 2 Rh and 2 Si", "bonds_to_the_slab_Å": {"C1–Si(l)": [1.88, 1.9], "C1–Si(s)": [1.94]}, "own_bonds_Å": {"C1–H2": 1.1}, "bader_charge_e": -1.95, "bader_charges_e": {"C1": -1.99, "H2": 0.04}, "work_function_eV": {"the_layer_alone": 4.66, "with_it": 4.61}, "wavenumbers_cm-1": "476 575 623 867 918 2967", "structure_Å": "C1 0.00 0.00 1.84; H2 0.47 -0.39 2.75; Si(s) 0.64 -0.36 0.04; Si(l) 0.00 1.85 1.55; Si(l) -1.73 -0.66 1.41"}, "run_times": ["a search for a fragment's layers with the learned potential PET-MAD (132 atoms): 6,828 s on 16 vCPUs (AMD EPYC).", "anneals by molecular dynamics, and relaxations with a learned potential, and not DFT (116 atoms): 104 s on one shared H100.", "relaxations with a learned potential, and not DFT, 2 runs (116 to 118 atoms): 1 to 4 s each on one shared H100.", "rev-vdW-DF2 relaxation of a slab in our DFT code, 7 runs (116 to 118 atoms): 104 to 206 s each on 16 vCPUs (AMD EPYC, Intel Xeon).", "rev-vdW-DF2 single point on a slab in our DFT code, with a search for lower electronic states, 3 runs (116 to 118 atoms): 80 to 425 s each on 16 vCPUs (AMD EPYC, Intel Xeon).", "a search for a fragment's poses with the learned potential PET-MAD (118 atoms): 149 s on 16 vCPUs (AMD EPYC).", "r²SCAN+rVV10 single point on a slab in our DFT code, with a search for lower electronic states, 2 runs (116 to 118 atoms): 133 to 140 s each on 16 vCPUs (AMD EPYC).", "optB88-vdW single point on a slab in our DFT code, with a search for lower electronic states, 2 runs (116 to 118 atoms): 41 to 46 s each on 16 vCPUs (AMD EPYC).", "RPBE single point on a slab in our DFT code, with a search for lower electronic states, 2 runs (116 to 118 atoms): 30 to 45 s each on 16 vCPUs (AMD EPYC).", "rev-vdW-DF2 force constants of an adsorbate by finite differences in our DFT code (118 atoms): 259 s on 16 vCPUs (AMD EPYC)."]}